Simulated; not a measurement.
{"formula": "ZrTiAg4", "space_group": "P4/mmm", "property": "plasma frequency and Fermi velocity", "method": {"name": "r²SCAN", "program": "The DFT code and BoltzTraP2 26.3.1", "known_error": "In our tests on 28 metals, its plasma frequencies missed the measured ones by 13% in the median and were mostly too high, most of all in the magnets Fe and FeSn, at 1.7 and 2.6 times the measured."}, "notes": ["BoltzTraP2 interpolated the bands from 192 irreducible k-points. The sums over the Fermi surface are at 300 K, without spin–orbit coupling. The plasma frequency is Drude's, unscreened. All electrons are taken to have one mean free path λ, which isn't calculated. Correlations that make electrons heavier are left out.", "These are the figures of the magnetic order that is given, and can change much with that order.", "The remaining notes are on the crystal's structure and ground state.", "r²SCAN can give a metal moments that are too large, or that the real one lacks, and can choose the wrong order."], "values": {"plasma_frequency_eV": 2.86, "rms_fermi_velocity_1e5_m_per_s": 4.15, "resistivity_times_mean_free_path_1e-16_ohm_m2": 25.6, "lowest_plasma_frequency_eV": 2.2, "highest_plasma_frequency_eV": 3.14, "resistivity_times_mean_free_path_along_best_axis_1e-16_ohm_m2": 20.9, "resistivity_times_mean_free_path_along_worst_axis_1e-16_ohm_m2": 46.8, "spin_polarisation_of_current_percent": -7}, "structure": {"cell": {"a": 3.468, "c": 8.969}, "sites": [["Zr", "1a", 0, 0, 0], ["Ti", "1d", 0.5, 0.5, 0.5], ["Ag", "2g", 0, 0, 0.3386], ["Ag", "2h", 0.5, 0.5, 0.1799]], "relaxed_in": "r²SCAN", "starting_structure": "a calculated one from the Open Quantum Materials Database"}, "ground_state": {"method": "r²SCAN", "program": "dft", "energy_above_hull_meV_per_atom": 69, "magnetic_order": "ferrimagnetic"}, "notes_on_the_results": {"notes": ["The plasma frequency is 3.14 eV in the ab plane and 2.20 along c, with a root mean square of 2.86.", "The resistivity times λ is 20.9 × 10⁻¹⁶ Ω m² in the ab plane and 46.8 along c, with a harmonic mean of 25.6.", "The mean plasma frequency is 1.95 eV for the majority spin and 2.09 eV for the minority spin, which add in squares. In these sums the two spins have 0.19 and 0.14 states per eV and atom, with root-mean-square velocities of 3.72 and 4.67 × 10⁵ m/s. With one relaxation time, the current's spin polarisation is 7%, in favour of the minority spin."]}, "run_times": {"this_property": ["r²SCAN single point with band energies (6 atoms, 784 k-points, bands at 84 k-points, spin-polarised): 23 s on 4 vCPUs (AMD EPYC).", "r²SCAN single point with band energies, 2 runs (6 atoms, 784 k-points, spin-polarised): 13 s (bands at 320 k-points) and 14 s (bands at 192 k-points) on 16 vCPUs (AMD EPYC).", "BoltzTraP2, band interpolation and Boltzmann transport, 2 runs (6 atoms, 8 bands): 5 s (192 irreducible k-points) and 6 s (84 irreducible k-points) on 4 vCPUs (AMD EPYC).", "Together these used 9.5 vCPU-minutes."]}}